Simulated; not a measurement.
{"formula": "Rb3CuHg2F9", "space_group": "C2/m", "property": "refractive index and optical absorption", "method": {"name": "r²SCAN by independent particles, moved to HSE06's gap, without excitons, local fields, phonons or spin–orbit coupling", "program": "dft", "known_error": "We have no test on magnets, and in our tests on 54 other crystals with direct gaps over 1.2 eV, it missed the refractive index measured below the gap by 3% on average."}, "notes": ["The onsets share the error of HSE06's gap. In our tests on 44 magnetic insulators of 3d metals, HSE06 missed the measured gap, mostly an edge of absorption, by 0.7 eV on average, and was usually too wide.", "The remaining notes are on the crystal's structure and ground state.", "r²SCAN can choose the wrong magnetic order, or give one to a crystal that really has none."], "caution": "Some of these results are doubtful; see the notes after them.", "structure": {"cell": {"a": 10.683, "b": 6.187, "c": 7.599, "beta": 91.31}, "sites": [["Rb", "2a", 0, 0, 0], ["Rb", "4i", 0.339, 0, 0.3265], ["Cu", "2c", 0, 0, 0.5], ["Hg", "4i", 0.3291, 0, 0.8133], ["F", "2b", 0, 0.5, 0], ["F", "4e", 0.25, 0.25, 0], ["F", "4i", 0.1308, 0, 0.6705], ["F", "8j", 0.0936, 0.2381, 0.3592]], "relaxed_in": "r²SCAN", "starting_structure": "a calculated one from the Alexandria database"}, "values": {"refractive_index_at_long_wavelengths": 1.61, "electronic_permittivity": 2.59, "refractive_index_at_589_nm": 1.64, "refractive_index_at_589_nm_by_polarisation": {"at 38° from a": 1.62, "along b": 1.64, "at 36° from c": 1.64}, "birefringence_at_long_wavelengths": 0.016, "birefringence_at_589_nm": 0.02, "abbe_number": 28, "onset_of_direct_absorption_at_1_per_μm_eV": 3.61, "onset_above_band_gap_eV": 1.0, "onset_of_direct_absorption_at_10_per_μm_eV": 4.6, "direct_absorption_at_589_nm_per_μm": 0, "efficiency_of_an_ideal_solar_cell_0.5_μm_thick_by_direct_absorption_percent": 1.5}, "ground_state": {"method": "r²SCAN", "program": "dft", "energy_above_hull_meV_per_atom": 11, "magnetic_order": "antiferromagnetic"}, "notes_on_the_results": {"notes": ["Every transition is moved up by 2.27 eV, which makes the least direct gap 2.98 eV, as in HSE06. The band gap in HSE06 is 2.61 eV, and without phonons nothing is absorbed between the two.", "The transition across r²SCAN's least direct gap is forbidden or nearly so: its Kane energy 2|p|²/m is under 0.01 eV. No transition at that point up to 3.0 eV higher has a mean Kane energy of 1 eV.", "Direct absorption that is under 1 per μm, but can still matter in a thick piece, begins at the least direct gap of 2.98 eV.", "Some polarisation reaches 1 per μm at 3.07 eV, but from 3.15 to 3.52 eV none does, and only at 3.72 eV do they all. The first polarisation lies along b and the last at 41° from a, 90° apart. In between, the strongest absorption falls back to 0.48 per μm, at 3.19 eV.", "Up to 10 eV, the mean ε₂, smoothed by 0.1 eV, has peaks of 0.65 at 4.6 eV, 0.84 at 5.1 eV, 1.6 at 6.6 eV and 1.2 at 8.0 eV.", "Sunlight (AM1.5G) offers 5.0 mA/cm² above the band gap of 2.61 eV, of which a film 500 nm thick on a mirror, with no reflection at its front, absorbs 0.7 by direct transitions. With only the radiative loss of a perfect absorber with that gap, a film's efficiency would be 1.5%. With so indirect a gap a real film also absorbs with a phonon's help, as silicon does, and could be far more efficient. That is as uncertain as the absorption near the edge.", "The shift exceeds the gap that it corrects, so the strength of the absorption near the edge is uncertain. Where that absorption is strong, the index is uncertain too, even at long wavelengths. In a magnet one shift for all transitions is crude, and those within an ion's own shell, which colour many such crystals, are missing. If p, d or f levels of Hg form a band edge, spin–orbit coupling mixes them, which can brighten a weak or forbidden transition, though not one that parity forbids, and can shrink the spread between polarisations.", "A weaker band lies below the main absorption, and the onset at 1 per μm may be either's.", "The remaining notes are on the crystal's structure and ground state.", "The crystal's relaxation began in space group P-3m1 with 15 atoms in the primitive cell, and didn't keep that symmetry.", "Against the structure on which the magnetic orders were first compared, the lowest one's relaxation strains the crystal by up to 1.1% and shifts atoms by up to 0.29 Å.", "Without a U, the gap in r²SCAN of a compound with moments on an open d shell can be several times too narrow."]}, "run_times": {"this_property": ["HSE06 single point with band energies (30 atoms, 24 k-points, bands at 3 k-points, spin-polarised): 1.7 min on 32 vCPUs (Intel Xeon).", "r²SCAN single point with independent-particle optics (30 atoms, 72 k-points, 251 bands, k·p interpolation between the k-points, spin-polarised): 2.5 min on 16 vCPUs (Intel Xeon).", "r²SCAN single point with independent-particle optics (30 atoms, 72 k-points, 1 k-point for the optics, 40 empty bands, spin-polarised): 98 s on 16 vCPUs (Intel Xeon).", "Together these used 2.0 vCPU-hours."]}}